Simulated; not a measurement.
{"formula": "LaAlWO6", "space_group": "P312", "property": "Seebeck coefficient against doping and temperature", "of": {"carriers": "holes"}, "method": {"name": "Boltzmann equation at a constant relaxation time, on HSE06's bands with spin–orbit coupling, as our own script fitted them to its levels and r²SCAN's", "program": "The DFT code and BoltzTraP2 26.3.1", "known_error": "In our only tests with gaps over 1 eV in r²SCAN, on three oxides and TiCoSb, whose gaps reach 2.2 eV, it fell short of all 14 measured coefficients, typically by a third."}, "notes": ["BoltzTraP2 interpolated the bands from 145 k-points that symmetry leaves distinct, and misses further points near the edges by about 2 meV.", "Each mass is that of one parabolic band with as many holes and the same conductivity or Seebeck coefficient.", "The values without an axis are for grains of all orientations side by side.", "While one sign of carrier conducts, the coefficient depends on how the relaxation time changes with energy, and not on its length. The second set of values has scattering in proportion to the density of states, which in doped crystals missed measurements by more, nearly always falling short, and sometimes had the wrong sign.", "Doping only moves the Fermi level in the static crystal's bands, which is crude at 10²¹ per cm³. Phonon drag and polarons are left out, and whether the crystal can be so doped or so heated isn't calculated.", "The remaining notes are on the crystal's structure and ground state.", "In a wide-gap oxide of Ti, V, Nb, Ta, Mo or W, the gap in r²SCAN is typically 0 to 15% below the measured edge of absorption, by our tests."], "caution": "Some of these results are doubtful; see the notes after them.", "structure": {"cell": {"a": 5.065, "c": 5.185}, "sites": [["La", "1a", 0, 0, 0], ["Al", "1d", "1/3", "2/3", 0.5], ["W", "1f", "2/3", "1/3", 0.5], ["O", "6l", 0.002, 0.3804, 0.7057]], "relaxed_in": "r²SCAN", "starting_structure": "a calculated one from the Alexandria database"}, "values": {"net_doping_per_cm3": [1e+18, 1e+19, 1e+20, 1e+21], "seebeck_coefficient_microvolt_per_K": {"300 K": [703, 505, 310, 139], "600 K": [812, 614, 416, 227], "900 K": [868, 669, 471, 277]}, "seebeck_coefficient_with_scattering_by_density_of_states_microvolt_per_K": {"300 K": [613, 416, 225, 60], "600 K": [729, 531, 334, 149], "900 K": [797, 599, 401, 210]}, "seebeck_coefficient_by_axis_microvolt_per_K": {"a": {"300 K": [695, 497, 302, 125], "600 K": [815, 617, 420, 235], "900 K": [885, 687, 490, 297]}, "c": {"300 K": [708, 510, 316, 147], "600 K": [810, 612, 414, 223], "900 K": [856, 658, 460, 264]}}, "conductivity_over_relaxation_time_1e18_per_ohm_m_s": {"300 K": [0.0095, 0.094, 0.92, 7.6], "600 K": [0.0061, 0.06, 0.6, 5.5], "900 K": [0.0046, 0.046, 0.46, 4.4]}, "conductivity_over_relaxation_time_by_axis_1e18_per_ohm_m_s": {"a": {"300 K": [0.0055, 0.055, 0.53, 4.2], "600 K": [0.0033, 0.033, 0.33, 3.0], "900 K": [0.0027, 0.027, 0.27, 2.6]}, "c": {"300 K": [0.017, 0.17, 1.7, 14], "600 K": [0.011, 0.11, 1.1, 10], "900 K": [0.0085, 0.085, 0.84, 8.0]}}, "fermi_level_below_the_valence_band_top_eV": {"300 K": [-0.14, -0.08, -0.02, 0.05], "600 K": [-0.36, -0.24, -0.12, 0.0], "900 K": [-0.61, -0.43, -0.25, -0.06]}, "conductivity_mass_in_electron_masses": {"300 K": [3.0, 3.0, 3.1, 3.7], "600 K": [4.7, 4.7, 4.7, 5.1], "900 K": [6.1, 6.1, 6.1, 6.4]}, "seebeck_mass_in_electron_masses": {"300 K": [5.1, 5.1, 5.1, 5.5], "600 K": [5.9, 5.9, 5.9, 6.1], "900 K": [6.0, 6.0, 6.0, 6.1]}, "highest_power_factor_over_relaxation_time_1e10_W_per_m_K2_s": {"300 K": 15, "600 K": 28, "900 K": 34}, "doping_at_that_power_factor_per_cm3": {"300 K": 8e+20, "600 K": 1e+21, "900 K": 1e+21}, "seebeck_coefficient_at_that_power_factor_microvolt_per_K": {"300 K": 153, "600 K": 227, "900 K": 277}, "gap_of_these_bands_eV": 4.53}, "ground_state": {"method": "r²SCAN", "program": "dft", "energy_above_hull_meV_per_atom": 41, "magnetic_order": "none"}, "notes_on_the_results": {"notes": ["The bands are r²SCAN's, corrected by a fit to HSE06's own levels at 51 k-points. Near the edges the fit misses a point that is left out of it by about 3 meV, on average.", "The bands have a gap of 4.53 eV, against a gap of 3.47 eV in r²SCAN with spin–orbit coupling. HSE06 places f bands only roughly, so these results would be unreliable if the narrow f bands of La lay near a band edge, which this calculation doesn't tell.", "Within 0.3 eV of their top, the valence bands have maxima at Γ (one valley), at a point near k = (0.32, 0, 0) (6 valleys, in one spin–orbit branch, 0.08 eV lower), at a point near k = (0.33, 0.33, 0.12) (2 valleys, in one spin–orbit branch, 0.09 eV lower), at L (3 valleys, 0.13 eV lower) and further off at other points. Here k is in the reciprocal axes of the conventional cell. Valleys with a barrier of under 15 meV between them count as one. Where the coupling parts the spins, a valley that is named for a point may lie beside it.", "The highest power factor is sought among the dopings of 10¹⁷ to 10²¹ per cm³ that give the coefficient the carriers' own sign, and leave the Fermi level within 0.5 eV of the gap. At 600 and 900 K it is still rising at one of those limits."]}, "run_times": {"this_property": ["r²SCAN+SOC single point with band energies, 2 runs (9 atoms, 96 k-points): 11 s (bands at 55 k-points) and 18 s (bands at 114 k-points) on 16 vCPUs (AMD EPYC).", "r²SCAN+SOC single point with band energies, 2 runs (9 atoms, 96 k-points): 15 s (bands at 8 k-points) and 17 s (bands at 13 k-points) on 4 vCPUs (AMD EPYC).", "Gaussian-process model of a hybrid's correction to the bands, 3 runs: 1 to 3 s each on 4 vCPUs (Intel Xeon), summing to 6 s.", "HSE06+SOC single point with band energies, 2 runs (9 atoms, 4×4×4 k-mesh, light settings): 1.8 min (bands at 21 k-points) and 1.9 min (bands at 17 k-points) on 16 vCPUs (AMD EPYC).", "BoltzTraP2, band interpolation and Boltzmann transport (9 atoms, 22 bands, 145 irreducible k-points): 12 s on 4 vCPUs (Intel Xeon).", "BoltzTraP2, band interpolation and search for valleys (9 atoms, 22 bands, 145 irreducible k-points): 3 s on 4 vCPUs (Intel Xeon).", "Together these used 71 vCPU-minutes."]}}